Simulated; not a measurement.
{"reaction": "InCl2(Me-amd) → InCl2 + Me-amd", "what": "Loss of Me-amd from dichloro(N,N'-dimethylacetamidinato)indium as a radical, in the gas", "ligands": {"Me-amd": "N,N'-dimethylacetamidinato"}, "about": "Each species is calculated as one uncharged molecule in vacuum, in its lowest form found, whatever its form in a real solid, liquid or vapour. Molecules are chosen to fill series, and some have never been made.", "series": ["Loss of Me-amd from MCl2(Me-amd) as a radical, in the gas", "Loss of X from InCl2X as a radical, in the gas", "Loss of Me-amd from In(Me-amd)Z2 as a radical, in the gas"], "method": {"program": "The DFT code, in Gaussian basis sets, with all electrons and scalar relativity (X2C).", "structures": "Shapes, conformers and spins were searched with the learned potential OrbMol-v2. The lowest few of each spin were then relaxed in PBE0-D3(BJ), which also gave the harmonic vibrations. That used x2c-TZVPPall on C and H, and the energies' basis on other atoms.", "energies": "Single points on those structures, each with a search for lower electronic states, in x2c-TZVPPall (quadruple zeta from K on) with added diffuse functions, and with no counterpoise correction. Open shells are unrestricted, and so is a singlet where that lowers it. Each species has the spin that is lowest in ωB97M-V, which is the main method. ωB97M(2) is a double hybrid.", "CCSD(T)": "On restricted Hartree–Fock orbitals, in x2c-TZVPPall, plus MP2's change on going to x2c-QZVPPall with added diffuse functions. Hf to Hg instead have cc-pwCVTZ-PP and cc-pwCVQZ-PP, with core potentials. The valence is correlated, with any shells just under it, and the rest is frozen. It isn't extrapolated to a complete basis. Where CCSD(T)'s reference wasn't Hartree–Fock's lowest determinant, both runs of MP2 kept that reference, by maximum overlap. ", "thermal_terms": "An ideal gas at 1 bar, of rigid rotors with PBE0-D3(BJ)'s unscaled harmonic vibrations. The entropy of modes under about 100 cm⁻¹ is damped by Grimme's formula. Only one conformer counts, so entropies and free energies of floppy molecules are rough. All the methods share these terms, and the spin–orbit shift.", "charges_and_bond_orders": "Intrinsic charges and spin populations come from the DFT code's own form of intrinsic atomic orbitals, and bond orders are Wiberg–Mayer indices in similar orbitals.", "spin_orbit_coupling": "Its shift is that of self-consistent two-component PBE0, in a triple-zeta basis with spin–orbit core potentials on heavy atoms. A light degenerate radical has its first-order lowering instead, and a free F, Cl or Br atom has its hydride's shift plus that lowering (an atom's from the DFT code's built-in PBE atom)."}, "check_against_measurements": "This reaction counts as unchecked, as the check had too few cases like it. On 36 measured main-group bond enthalpies (nearly all to H, halogens or alkyls, and none of them to Ga or In), ωB97M-V is off by a mean of 10 kJ/mol (3.1%), and passes the marks that were set beforehand.", "check_of_the_search": "Of 139 random reactions that were searched again, with 2.5 times the effort and other random starts, 0 of 263 species and 2 of 32 saddles came out over 4 kJ/mol lower. The largest fall in a barrier was 41 kJ/mol (13%). The reaction enthalpies moved by a mean of 0.1 kJ/mol (0.04%). That leaves out 1 whose repeat hadn't ended.", "doubts": ["Some of these results are doubtful; see the notes after them."], "products_less_reactants": {"enthalpy_at_298_K_kJ_per_mol": {"ωB97M-V": 341.6, "PBE0-D3(BJ)": 323.8, "r²SCAN-D4": 314.9, "ωB97M(2)": 353.4, "CCSD(T)": 347.1}, "agreement": "The 5 values agree on its sign. They span 38 kJ/mol, or 11% of ωB97M-V's.", "its_parts_kJ_per_mol": {"ωB97M-V electronic energy": 354.5, "spin–orbit shift": 0.0, "PBE0-D3(BJ) zero-point energy": -11.9, "heating to 298 K": -1.0}, "PBE0-D3(BJ)_entropy_at_298_K_J_per_mol_K": 191, "ωB97M-V_Gibbs_energy_at_1_bar_kJ_per_mol": {"298 K": 285, "500 K": 243, "700 K": 201}, "D3(BJ)_dispersion's_part_of_PBE0's_value_kJ_per_mol": 13.1}, "the_broken_bond_in_PBE0-D3(BJ)": {"ligand": "Me-amd", "binds": "by 2 of its 2 possible donor atoms", "distances_Å": {"In–N": [2.163, 2.167]}, "sum_of_those_bonds'_orders": 0.99, "ligand's_intrinsic_charge_e": -0.24, "ligand's_Bader_charge_e": -0.47, "electronic_energy_to_part_the_unrelaxed_fragments_kJ_per_mol": 364, "their_relaxation_afterwards_kJ_per_mol": {"the rest": -1, "the ligand": -28}}, "ceilings_on_the_rate": {"method": "A rough ceiling, as no path was searched: the equilibrium constant, times the rate at which the two products would rejoin if every collision of hard spheres 5 Å across did so, and at most kT/h. A barrier to rejoining, a change of spin or the need to line up makes the real rate lower, perhaps by powers of ten. It's the forward rate alone, in the high-pressure limit, so a small molecule at a reactor's pressure can be far slower, and a surface far faster. The rates aren't checked against measurements, and an error of 10 kJ/mol changes one 8-fold at 300 °C. The methods share their entropies, whose error can be tenfold too, and isn't in the spread.", "200 °C": {"log10_of_the_rate_per_s": {"ωB97M-V": -17.7, "PBE0-D3(BJ)": -15.8, "r²SCAN-D4": -14.8, "ωB97M(2)": -19.0, "CCSD(T)": -18.4}, "spread_across_methods_in_powers_of_ten": 4.2, "in_ωB97M-V": {"set_by": "the products' parting", "ΔH_kJ_per_mol": 340, "log10_of_the_prefactor_of_exp(−ΔH/RT)_per_s": 19.8}}, "300 °C": {"log10_of_the_rate_per_s": {"ωB97M-V": -11.1, "PBE0-D3(BJ)": -9.5, "r²SCAN-D4": -8.7, "ωB97M(2)": -12.2, "CCSD(T)": -11.6}, "spread_across_methods_in_powers_of_ten": 3.5, "in_ωB97M-V": {"set_by": "the products' parting", "ΔH_kJ_per_mol": 339, "log10_of_the_prefactor_of_exp(−ΔH/RT)_per_s": 19.8}}, "400 °C": {"log10_of_the_rate_per_s": {"ωB97M-V": -6.4, "PBE0-D3(BJ)": -5.1, "r²SCAN-D4": -4.4, "ωB97M(2)": -7.4, "CCSD(T)": -6.9}, "spread_across_methods_in_powers_of_ten": 3.0, "in_ωB97M-V": {"set_by": "the products' parting", "ΔH_kJ_per_mol": 338, "log10_of_the_prefactor_of_exp(−ΔH/RT)_per_s": 19.7}}}, "species": [{"species": "InCl2(Me-amd)", "name": "dichloro(N,N'-dimethylacetamidinato)indium", "formula": "C4H9Cl2InN2", "spin": "singlet", "starts_relaxed": {"by the learned potential": 24, "by DFT, until clearly higher": 1}, "in_PBE0-D3(BJ)": {"bonds_to_the_centre": [{"ligand": "Cl", "count": 2, "distances_Å": {"In–Cl": 2.327}, "bond_order": 0.86, "relaxed_force_constant_N_per_m": 204, "ligand's_intrinsic_charge_e": -0.4}, {"ligand": "Me-amd", "count": 1, "binds": "by 2 of its 2 possible donor atoms", "distances_Å": {"In–N": [2.163, 2.167]}, "sum_of_those_bonds'_orders": 0.99, "ligand's_intrinsic_charge_e": -0.24}], "angles_degrees": {"Cl–In–Cl": [116], "Cl–In–N": [117], "N–In–N": [62]}, "centre's_charge_e": {"intrinsic": 1.04, "Bader": 1.69}, "dipole_moment_D": 6.56, "highest_filled_level_eV": -6.76, "orbital_gap_eV": 5.57, "zero_point_energy_kJ_per_mol": 350.5, "entropy_at_298_K_J_per_mol_K": 482, "strongest_harmonic_infrared_bands_[cm⁻¹,km/mol]": [[370, 138], [1439, 128], [1595, 426], [3012, 153], [3068, 56]], "atoms_Å": "In 0.000 0.000 0.000; Cl -1.496 1.779 0.111; Cl 2.049 0.308 1.058; C 0.373 -1.131 -3.217; N 0.003 -1.163 -1.828; C -0.581 -2.192 -1.238; C -0.934 -3.458 -1.942; N -0.843 -1.992 0.043; C -1.472 -2.968 0.889; H 0.754 -0.140 -3.457; H 1.166 -1.849 -3.453; H -0.476 -1.324 -3.880; H -1.999 -3.452 -2.189; H -0.371 -3.574 -2.865; H -0.751 -4.318 -1.300; H -2.428 -3.315 0.483; H -1.675 -2.518 1.859; H -0.835 -3.843 1.061"}}, {"species": "InCl2", "name": "indium dichloride", "formula": "Cl2In", "spin": "doublet", "⟨S²⟩_in_ωB97M-V": 0.755, "starts_relaxed": {"by the learned potential": 8, "by DFT, until clearly higher": 3}, "in_PBE0-D3(BJ)": {"bonds_to_the_centre": [{"ligand": "Cl", "count": 2, "distances_Å": {"In–Cl": 2.352}, "bond_order": 0.95, "relaxed_force_constant_N_per_m": 178, "ligand's_intrinsic_charge_e": -0.36}], "angles_degrees": {"Cl–In–Cl": [119]}, "centre's_charge_e": {"intrinsic": 0.72, "Bader": 1.12}, "centre's_intrinsic_spin_population": 0.67, "dipole_moment_D": 2.57, "highest_filled_level_eV": -7.11, "orbital_gap_eV": 2.65, "zero_point_energy_kJ_per_mol": 4.5, "entropy_at_298_K_J_per_mol_K": 312, "strongest_harmonic_infrared_bands_[cm⁻¹,km/mol]": [[320, 19], [349, 82]], "atoms_Å": "In 0.000 0.000 0.000; Cl -2.211 -0.617 0.513; Cl 1.285 -1.389 -1.397"}}, {"species": "Me-amd", "name": "the neutral radical of the N,N'-dimethylacetamidinato ligand", "formula": "C4H9N2", "smiles": "C[N]C(C)=NC", "spin": "doublet", "⟨S²⟩_in_ωB97M-V": 0.786}], "notes_on_the_results": {"doubts": ["The DFT code warned of Me-amd in CCSD(T) (reference not lowest), so that method's value is less sure."]}, "run_times": ["search over shapes, conformers and spins, with the learned potential OrbMol-v2, 3 runs (3 to 18 atoms): 12 to 81 s each on 4 vCPUs (AMD EPYC).", "PBE0-D3(BJ) relaxations and vibrations, in the DFT code (18 atoms): 235 s on 8 vCPUs (AMD EPYC).", "single points in four functionals, with PBE0's charges and bond orders, in the DFT code (18 atoms): 134 s on 8 vCPUs (AMD EPYC).", "PBE0-D3(BJ) relaxations and vibrations, in the DFT code, 2 runs (3 to 15 atoms): 69 to 102 s each on 4 vCPUs (AMD EPYC).", "single points in four functionals, with PBE0's charges and bond orders, in the DFT code, 2 runs (3 to 15 atoms): 43 to 68 s each on 4 vCPUs (AMD EPYC).", "PBE0 single points without and with spin–orbit coupling, in the DFT code (18 atoms): 20 s on 8 vCPUs (AMD EPYC).", "CCSD(T) in a triple-zeta basis, and MP2 in a quadruple-zeta one, in the DFT code (18 atoms): 327 s on 32 vCPUs (AMD EPYC).", "PBE0 single points without and with spin–orbit coupling, in the DFT code, 2 runs (3 to 15 atoms): 23 to 29 s each on 4 vCPUs (AMD EPYC).", "CCSD(T) in a triple-zeta basis, and MP2 in a quadruple-zeta one, in the DFT code (3 atoms): 14 s on 8 vCPUs (AMD EPYC).", "CCSD(T) in a triple-zeta basis, and MP2 in a quadruple-zeta one, in the DFT code, 2 runs (15 atoms): 464 to 522 s each on 16 vCPUs (AMD EPYC).", "PBE0-D3(BJ) single points of the two unrelaxed fragments, in the DFT code (15 atoms): 11 s on 8 vCPUs (AMD EPYC)."]}